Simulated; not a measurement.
{"formula": "Y2TeO6", "space_group": "P2_12_12_1", "property": "band gap under pressure", "method": {"name": "r²SCAN, from cells of slightly less and more volume with the shape and atoms relaxed, at 0 K", "program": "dft", "known_error": "In our tests of r²SCAN on nine mostly stiff crystals without moments, the gap's dE/d ln V was on average 1.0 eV from the measured one and its dE/dP 7 meV per GPa, though a soft crystal's error per GPa can be many times that."}, "notes": ["The slopes leave out spin–orbit coupling, which can change them.", "The remaining notes are on the crystal's structure and ground state.", "The gap in r²SCAN is typically 20 to 30% too narrow, by our tests."], "caution": "The crystal's structure or ground state is in some doubt; see the notes after the results.", "values": {"gap_slope_with_pressure_meV_per_GPa": 42.1, "gap_slope_with_log_volume_eV": -5.95, "least_direct_gap_slope_with_log_volume_eV": -6.06, "hydrostatic_bulk_modulus_GPa": 141}, "structure": {"cell": {"a": 5.264, "b": 9.074, "c": 9.944}, "sites": [["Y", "4a", 0.02, 0.1037, 0.4619], ["Y", "4a", 0.0381, 0.2173, 0.8649], ["Te", "4a", 0.0386, 0.4949, 0.352], ["O", "4a", 0.0858, 0.8452, 0.0289], ["O", "4a", 0.1676, 0.9482, 0.2985], ["O", "4a", 0.1824, 0.6402, 0.8214], ["O", "4a", 0.1874, 0.6402, 0.2386], ["O", "4a", 0.2321, 0.1139, 0.0701], ["O", "4a", 0.2428, 0.5853, 0.4944]], "relaxed_in": "r²SCAN", "starting_structure": "a measured one from the Crystallography Open Database"}, "ground_state": {"method": "r²SCAN", "program": "dft", "energy_above_hull_meV_per_atom": 0, "band_gap_eV": 4.12, "band_gap_with_spin_orbit_eV": 4.13, "magnetic_order": "none"}, "notes_on_the_results": {"notes": ["With 2% less and more volume (steps of 0.02 in ln V), and the shape and atoms relaxed, the pressure changes by +2.95 and −2.71 GPa, which is a bulk modulus of 141 GPa. Each 1% of volume changes a by 0.27%, b by 0.36% and c by 0.38%.", "The r²SCAN gap changes by +121 meV when squeezed and by −117 meV when stretched, so dE/d ln V is −5.95 eV and dE/dP is 42.1 meV per GPa.", "The least direct gap changes by +123 meV when squeezed and by −120 meV when stretched, so its dE/d ln V is −6.06 eV and its dE/dP is 42.8 meV per GPa.", "The remaining notes are on the crystal's structure and ground state.", "Learned potentials relaxed some other structures of this formula and put them higher, and DFT didn't calculate them, so one may still be lower."]}, "run_times": {"this_property": ["r²SCAN relaxation in a fixed cell, 6 runs (36 atoms, 90 k-points): from 46 s (4 steps) to 78 s (5 steps) on 16 vCPUs (AMD EPYC), summing to 5.9 min.", "r²SCAN single point with band energies, 3 runs (36 atoms, 24 k-points, bands at 53 k-points): 30 to 39 s each on 16 vCPUs (AMD EPYC), summing to 1.7 min.", "Together these used 2.0 vCPU-hours."]}}